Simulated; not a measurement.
{"formula": "Ti2Mn3Si", "space_group": "P6_3/mmc", "property": "magnetic ground state among collinear orders", "method": {"name": "r²SCAN", "program": "dft", "known_error": "On metals of V to Ni other than oxides and halides in our tests, it told rightly whether a magnet has a net moment or is an antiferromagnet in 82 of 96, made strong magnets' net moments 14% too large on average, and gave moments to 13 of 22 that have no magnetic order. Its competing phases and elements may have used any of our builds. Put on one zero, their energies agreed within 0.13 meV per atom in nine of ten, but about one magnetic run in fifty ended in another state."}, "notes": ["The moments are spins alone, and a site's is that within a sphere whose radius is about 0.4 of its atom's shortest bond.", "The polarisation is averaged over about 0.1 eV.", "Moments that are too large can reverse the polarisation's sign, as they do in iron.", "In our tests r²SCAN made most magnetic metals' net moments too large, a few by over half. A weak moment can be several times too large, and even a large one may not be real."], "caution": "Some of these results are doubtful; see the notes after them.", "values": {"magnetic_order": "ferrimagnetic", "kind_of_order_is_decided_in_this_method": false, "net_moment_μB_per_formula_unit": 1.18, "magnetisation_T": 0.17, "site_moments_μB": {"Ti": -0.55, "Mn": [2.35, -2.16]}, "spin_polarisation_at_fermi_level_percent": 19, "list_of_orders": [{"order": "Mn opposed to Ti (spins opposed in none of the Mn–Mn pairs at 2.42 Å, none at 2.55 Å, all of the Mn–Ti pairs at 2.76 Å and none of the Mn–Mn pairs at 4.12 Å) (0.9 μB on Ti)", "energy_meV_per_magnetic_atom": 0}, {"order": "spins opposed in 1/3 of the Mn–Mn pairs at 2.42 Å, 1/3 at 2.55 Å, 5/6 of the Mn–Ti pairs at 2.76 Å and 1/3 of the Mn–Mn pairs at 4.12 Å (0.8 μB on Ti)", "energy_meV_per_magnetic_atom": 22}, {"order": "spins opposed in 1/3 of the Mn–Mn pairs at 2.42 Å, 1/3 at 2.55 Å, 5/6 of the Mn–Ti pairs at 2.76 Å and 1/3 of the Mn–Mn pairs at 4.12 Å (0.7 μB on Ti)", "energy_meV_per_magnetic_atom": 22}, {"order": "the ground state's order (spins opposed in 2/3 of the Mn–Mn pairs at 2.42 Å, 2/3 at 2.55 Å, 2/3 of the Mn–Ti pairs at 2.76 Å and 2/3 of the Mn–Mn pairs at 4.12 Å)", "energy_meV_per_magnetic_atom": 32}]}, "structure": {"cell": {"a": 4.847, "c": 7.959}, "sites": [["Ti", "4f", "1/3", "2/3", 0.062], ["Mn", "6h", 0.8288, 0.6576, 0.25], ["Si", "2a", 0, 0, 0]], "relaxed_in": "r²SCAN", "starting_structure": "a calculated one, made by putting other elements into a structure from the Materials Project or the Crystallography Open Database and relaxing it with the learned potential PET-OMat"}, "ground_state": {"method": "r²SCAN", "program": "dft", "energy_above_hull_meV_per_atom": 21}, "notes_on_the_results": {"notes": ["By their coarse meshes of k-points, the list's energies can be several meV off.", "The magnetic order is undecided, since the runs disagree on how the lowest states rank. One of them has a net moment of 2.9 μB per formula unit, and the values are for another. Spins are opposed in 2/3 of the Mn–Mn pairs at 2.36 Å and in 2/3 at 2.49 Å.", "This is the lowest state found from 69 collinear starts. The list's distances and energies, per Mn, are from rougher runs with fewer k-points, on the structure relaxed from parallel spins. With the two compared states relaxed and with the full k-points, this state lies 34 meV per Mn below the state that parallel spins led to. The order that is lowest in the list ends 34 meV per Mn above this one. Some spins of a parallel start turned over by themselves, so there is no relaxed parallel state to compare with. The list leaves out further states, from +41 up.", "In its magnetic order, a distortion strains the crystal by up to 2.1% and shifts atoms by up to 0.03 Å, which is averaged out in the structure that is given."]}}